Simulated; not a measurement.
{"what": "Modifying a surface, as before an etch: OH replaced by Br, on amorphous Si₂N₂O with 1.7 NH₂, 3.4 OH and 3.4 NH per nm²", "coverage": "4 exchanges in the cell, which is 3.4 per nm²", "series": "The coverage changes, through 1, 2, 3 and 4 in the cell.", "method": "Plane-wave PAW DFT in our DFT code, with a smooth cutoff centred on 570 eV, a Γ-centred 2×2 mesh, a dipole correction, and Gaussian smearing of 0.02 eV, extrapolated to zero. Slabs and gases were relaxed in r²SCAN+rVV10. RPBE, rev-vdW-DF2 and HSE06 are single points on the r²SCAN+rVV10 structures and lattice, and of those only rev-vdW-DF2 has dispersion. The cell keeps the untreated lattice, so a modified layer can be strained. Energies have no zero-point, thermal or spin–orbit terms, and none is a barrier. Each slab's energy had a search for lower electronic states, spin-polarised ones included (a lighter one in HSE06). Each gas is the lowest of a few shapes, in each functional's own lowest spin, which needn't be the measured ground state.", "starting_surface": "H₂₄N₃₈O₁₈Si₃₅, over 117.8 Å². The slab was cut from a glass that learned NEP potentials quenched from the melt, and that r²SCAN+rVV10 relaxed to zero stress. Its lower part is held, and the cut bonds there are capped with H. The learned PET-MAD-S 1.6 annealed both the glass and the slab's top, and r²SCAN+rVV10 then chose among several forms. This is one patch of 1.2 nm² of one glass, whose sites differ from each other and from other patches'. Its top has tetrahedra that share an edge, which may be unusually reactive.", "search": "Basin hopping with short anneals, on the learned potentials PET-MAD-XS and PET-MAD-S (1.6), which have no spin, tried 4,633 structures, with the added atoms on the surface, in its bonds and beneath it. The lowest structures with other added elements were also tried here, first on a learned potential. The surface's own atoms could move, but none was added or lost beyond the exchange, which fixes only the net composition. A structure didn't count if a molecule had come off (but for a hydride that hydrogen bonds hold), if two like added atoms had bonded, if one lay among the held atoms, or if it stood over 6 Å above the starting top. DFT calculated 7 of them and relaxed 3, with PET-MAD-S choosing the optimiser's steps. The lowest in this cell needn't be the real surface's form, nor one that it can reach.", "known_errors": "This surface's values haven't been checked against measurements. On elemental metals, r²SCAN+rVV10 overbound 14 measured adatoms by a mean 12% of their bonds (0.41 eV), and RPBE erred by 5%. Against nine measured enthalpies of reactions among main-group gases, the bare electronic energies were off by a mean 2% (0.16 eV) in r²SCAN+rVV10, 8% in RPBE, 5% in rev-vdW-DF2 and 2% in HSE06. Against four of tungsten's fluorides, which also lack spin–orbit coupling, r²SCAN+rVV10 overbound by a mean 7% (0.9 eV). Removal energies haven't been checked against measurements, and aren't etch rates. They can jump by several eV between coverages, with how well the hole heals. Of about 1,600 whose remaining atoms another calculation also reached, a fifth were over 10% lower with the rest in its lowest known form. RPBE's removal energies can be far below the others'. In one test each on Si, TiN and HfO₂, relaxing the slabs in RPBE at its own volume raised them by 1, 5 and 19% (up to 0.65 eV), which closed under a fifth of that difference. A second search, twice as hard and from another seed, ended over 0.05 eV a cell above or below the first in 3 of 78 plain overlayers, and in 33 of 76 rebuilt layers. Those 33 differed by a median 3% of the mean reaction energy (0.04 eV), and four by over 10%. On the same structures and one k-point, VASP differed from our DFT code by a mean 0.7% in both 173 reaction energies (0.01 eV) and 100 removal energies (0.03 eV).", "lowest_structure_in_r²SCAN+rVV10": "The added atoms lie on the surface, and break none of its back bonds.", "reaction_energies_eV (negative is downhill)": [{"reaction": "OH(surface) + HBr(g) → Br(surface) + H₂O(g)", "mean_from_the_starting_surface": {"r²SCAN+rVV10": 0.25, "RPBE": 0.3, "rev-vdW-DF2": 0.23, "HSE06": 0.29}, "methods_on_its_sign": "they agree"}, {"reaction": "OH(surface) + 1/2 Br₂(g) → Br(surface) + 1/2 O₂(g) + 1/2 H₂(g)", "mean_from_the_starting_surface": {"r²SCAN+rVV10": 2.21, "RPBE": 2.18, "rev-vdW-DF2": 2.21, "HSE06": 2.37}, "methods_on_its_sign": "they agree"}], "the_modified_layer": {"about": "All in r²SCAN+rVV10, as means over each group. For the surface's own atoms, two numbers are the values before and after the modification. Bonds are judged by distance. A back bond joins two of the starting surface's atoms, other than H and terminal groups, and counts as broken once it's 25% longer or another atom has gone into it. ICOHP (more negative for a stronger covalent bond, and not a bond energy) and the bond order ICOBI come from our DFT code's own, still provisional projection, and compare only between bonds of the same elements. Bader's charges are left out where their basins are in doubt. Löwdin's depend on the projection, and show only trends.", "added_atoms": [{"atoms": "4 Br, bonded to 1 Si", "height_over_those_Å": 1.83, "Bader_charge_e": -0.74, "Löwdin_charge_e": -0.22, "Br–Si": {"length_Å": 2.227, "range_Å": [2.2, 2.26], "ICOHP_eV": -6.76, "ICOBI": 0.87}}], "lowest_and_highest_added_atom_over_the_starting_top_Å": [-1.23, -0.39], "mean_distance_to_the_nearest_like_added_atom_Å": {"Br": 3.89}, "the_surface's_atoms": [{"atoms": "4 Si, bonded to 1 Br of the added atoms", "rise_Å": -0.02, "Bader_charge_e": [3.27, 3.15], "change_of_Löwdin_charge_e": -0.22, "back_bonds_an_atom": {"before": 3.0, "kept": 3.0}, "kept_back_bonds": {"to": "N, O", "length_Å": [1.709, 1.698], "ICOHP_eV": [-8.23, -8.21], "ICOBI": [0.77, 0.801]}}], "broken_back_bonds_in_the_cell": 0}, "levels_eV": {"about": "The edges are the highest filled and lowest empty levels on the mesh, from the vacuum over the top face. The whole slab's are often states of its untreated back, so the upper half's take only levels with a third or more of their weight above about the starting slab's middle, and can jump by 1 eV or more as a level crosses that share. They are a thin slab's, which may be surface states, and aren't the bulk's ionisation energy or electron affinity.", "edges": {"r²SCAN+rVV10": {"before": {"whole_slab": [-5.57, -1.13], "upper_half": [-5.91, -1.12]}, "after": {"whole_slab": [-5.82, -1.4], "upper_half": [-6.17, -1.14]}}, "HSE06": {"before": {"whole_slab": [-6.23, -1.02], "upper_half": [-6.58, -1.02]}, "after": {"whole_slab": [-6.46, -1.21], "upper_half": [-6.82, -1.03]}}}, "rise_of_the_vacuum_level_over_the_held_atoms'_potential": {"r²SCAN+rVV10": 0.26, "RPBE": 0.24, "rev-vdW-DF2": 0.22, "HSE06": 0.24}}, "other_structures": {"others_that_r²SCAN+rVV10_relaxed_to_within_0.01_to_0.2_eV_a_cell": 0, "some_with_other_sites_or_bonds (which needn't be the next lowest)": [{"r²SCAN+rVV10_energy_above_this_one_eV_a_cell": 0.69, "added_atoms": "4 Br bonded to 1 Si. Broken bonds of the surface's own: 1. New ones: 1."}]}, "structure": {"about": "Relaxed in r²SCAN+rVV10, in Cartesian Å, and without its 72 deepest atoms.", "cell": [[10.922, 0.0, 0.0], [0.068, 10.791, 0.0], [0.0, 0.0, 31.0]], "added": ["Br 2.85 3.97 13.33", "Br 10.14 1.23 13.07", "Br 7.49 8.73 12.53", "Br 0.27 8.56 12.49"], "others": ["H 5.65 2.69 13.66", "H 6.61 1.35 13.38", "H 7.91 4.28 13.21", "H 8.69 5.78 13.02", "N 6.30 2.24 13.02", "H 2.34 6.91 12.71", "N 8.16 5.04 12.59", "H 2.22 0.04 12.28", "N 2.42 6.65 11.73", "H 0.23 3.77 11.65", "N 2.01 0.68 11.52", "Si 2.23 4.99 11.46", "H 4.24 7.40 11.35", "Si 6.04 2.35 11.35", "Si 0.33 0.88 11.20", "N 0.61 4.55 11.15", "Si 7.70 5.01 10.99", "N 4.75 8.17 10.93", "N 4.41 2.38 10.82", "O 6.75 3.71 10.76", "Si 1.40 7.65 10.76", "Si 6.42 8.09 10.69", "O 6.65 0.99 10.68", "Si 3.25 1.12 10.42", "N 6.89 6.46 10.32", "O 10.76 10.47 10.28", "O 10.90 2.15 10.25", "O 3.20 4.76 10.16", "N 8.99 5.16 9.76", "N 4.31 10.67 9.76", "N 2.29 8.69 9.73", "N 0.36 6.75 9.71", "Si 10.74 5.06 9.71", "Si 3.97 8.98 9.66", "Si 3.70 3.33 9.59"]}, "run_times": ["r²SCAN+rVV10 relaxation of the starting surface in our DFT code, with other functionals' single points (115 atoms): 986 s on 16 vCPUs (Intel Xeon).", "r²SCAN+rVV10 relaxations of a gas in our DFT code, with other functionals' single points, 5 runs (2 to 3 atoms): 29 to 800 s each on 8 vCPUs (AMD EPYC).", "r²SCAN+rVV10 relaxations with the treatment undone, in our DFT code (115 atoms): 1,242 s on 16 vCPUs (AMD EPYC).", "HSE06 single points in our DFT code, from r²SCAN+rVV10's states, 2 runs (111 to 115 atoms): 30 to 39 s each on one H100.", "basin hopping on the learned potentials PET-MAD-XS and PET-MAD-S (1.6), 2 runs (111 atoms): 1,519 to 1,947 s each on 16 vCPUs (AMD EPYC).", "r²SCAN+rVV10 relaxations of a coverage's candidates in our DFT code, with other functionals' single points (111 atoms): 1,268 s on 16 vCPUs (Intel Xeon 6975P-C).", "relaxations with a learned potential, and not DFT (111 atoms): 1 s on one shared H100.", "a look for atoms to remove, on the learned potential PET-MAD-S (1.6): 1 s on 16 vCPUs (Intel Xeon)."]}